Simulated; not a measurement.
{"formula": "Y2Ni3Rh", "space_group": "R-3m", "property": "optical response and colour of a metal", "method": {"name": "r²SCAN", "program": "dft", "known_error": "In our tests on 21 metals, its reflectance near 633 nm missed the measured one by 4 percentage points in the median, but by 19 to 28 in copper, TiN and AuAl₂, and in an earlier test by 38 in VN."}, "notes": ["The spectrum is that of independent particles, without local fields or spin–orbit coupling. The free electrons' damping isn't calculated, but taken as 0.1 eV. The transitions between bands are smeared by 0.1 eV, and their lifetimes, which would smooth peaks and dips, are left out.", "A reflectance is a flat surface's at normal incidence, and the colour is that of its mirror reflection in daylight. They and ε are means over polarisations. The film is free-standing and has that mean ε, and the sunlight is AM1.5G. The sphere is far smaller than the wavelength, and a value for a range is a mean over photon energy.", "The lowest plasmon is taken as the first energy at which ε₁ rises through zero with an ε₂ under 2, or under 5 if that zero is sharp. The strongest peak of energy loss can lie far higher. Over 8 eV ε₁ often grazes zero, so the plasmon can be many eV wide, and another zero could have counted. Its energy hasn't been tested against measurement."], "structure": {"cell": {"a": 5.027, "c": 12.917}, "sites": [["Y", "6c", 0, 0, 0.3776], ["Ni", "9d", 0.5, 0, 0.5], ["Rh", "3a", 0, 0, 0]], "relaxed_in": "r²SCAN", "starting_structure": "a calculated one from the Alexandria database"}, "values": {"unscreened_plasma_energy_of_free_electrons_eV": 3.73, "polarisation_of_plasmon_and_onset": "none, as they are those of the mean ε", "lowest_plasmon_eV": 10.58, "interband_onset_eV": null, "reflectance_percent": {"450 nm": 58, "550 nm": 61, "633 nm": 58, "650 nm": 58}, "permittivity_at_633_nm": {"ε1": -1.4, "ε2": 26}, "interband_ε2": {"0.5 eV": 54, "0.75 eV": 58, "1 eV": 58, "1.25 eV": 32, "1.5 eV": 27, "2 eV": 25, "3 eV": 14, "5 eV": 7.8}, "plasmonic_quality_−ε1/ε2_at_633_nm": 0.06, "colour_CIELAB": {"L*": 82, "a*": -2, "b*": 2, "C*": 3}, "sunlight_absorbed_by_an_opaque_piece_percent": 38, "daylight_through_a_10_nm_film_percent": 19, "width_of_hyperbolic_range_eV": 0.0, "absorption_of_a_small_sphere_in_water_um2_per_um3": {"400 to 700 nm": 14, "700 to 1350 nm": 4.5}, "mean_interband_ε2_from_800_to_2500_nm": 46}, "ground_state": {"method": "r²SCAN", "program": "dft", "energy_above_hull_meV_per_atom": 36, "magnetic_order": "none"}, "notes_on_the_results": {"notes": ["The free electrons' plasma energy is 3.73 eV (3.7 across c and 3.8 along c). The mean ε₁ first rises through zero at 0.61 eV, but with an ε₂ of 58 that is too damped to count as a plasmon. The lowest zero that is sharp, or has little loss, is the plasmon at 10.58 eV.", "The mean ε₂ of the transitions between bands is already over 1 at 0.3 eV, the lowest energy that is looked at, so no onset is given. A clear window, in which it stays under 1 just above the plasmon, is looked for only where the plasmon lies under 5 eV.", "The absorption of a small sphere of it in water has no strong, clear peak between 0.5 and 5 eV, but rises to 67 μm² per μm³ by 5 eV. The sphere's plasmon needs ε₁ near −3.5 and a small ε₂.", "From 0.56 eV to 0.64 eV, ε₁ is negative for one polarisation and positive for another. But to count as hyperbolic it has to be larger in size than ε₂ in both, and no such range is 0.05 eV wide. Within that stretch it comes nearest at 0.59 eV, where ε is −6.6 + 58i across c and 5.7 + 58i along c."]}, "run_times": {"this_property": ["r²SCAN single point with independent-particle optics (6 atoms, 9×9×9 k-mesh, 106 bands, k·p interpolation between the k-points): 63 s on 4 vCPUs (AMD EPYC)."]}}